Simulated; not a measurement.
{"formula": "C10H16AgF6N4P", "space_group": "C2/c", "property": "relaxed structure and formation energy", "method": {"name": "r²SCAN+rVV10", "program": "dft", "known_error": "On molecular and organic crystals with hydrogen in our tests, none with a Hubbard U, it put 14 formation energies 0.1 eV per atom below their measured enthalpies, and made volumes 5% too small, on average. Its competing phases and elements may have used any of our builds. Put on one zero, their energies agreed within 0.13 meV per atom in nine of ten, but about one magnetic run in fifty ended in another state."}, "notes": ["The hull is built from a list of measured and predicted phases of these elements, in the same method. Most of those were relaxed by a learned potential and then loosely by DFT, which in a few left the potential's cell as it was.", "In our tests the cohesive energies of 22 transition metals missed by 0.4 eV per atom on average, and a compound carries its elements' errors in proportion.", "The formation energy leaves out zero-point energy, which matters with so much hydrogen.", "The cohesive energy is relative to free atoms, and not to free molecules.", "An organic compound can lie far above the hull and still keep, since its bonds change only over high barriers.", "The groups are judged by their atoms' distances, and leave out bonds to metals.", "A label such as C1 counts that element's sites, in the structure's order.", "The formation energy is relative to fcc Ag, graphite, black P (measured enthalpies usually start from red P or else from white P, which lies higher), N₂ molecules, H₂ molecules and F₂ molecules.", "Our list of phases has no other structure of this formula, so none was compared.", "r²SCAN+rVV10 puts Cu's and Ag's filled d levels too high, so such a compound's gap is typically 0.6 to 1.1 eV too narrow, and can close."], "structure": {"cell": {"a": 11.066, "b": 21.334, "c": 6.722, "beta": 112.53}, "sites": [["Ag", "4a", 0, 0, 0], ["C", "8f", 0.0889, 0.0871, 0.0466], ["C", "8f", 0.109, 0.1535, 0.549], ["C", "8f", 0.1234, 0.1913, 0.0723], ["C", "8f", 0.1825, 0.4488, 0.8493], ["C", "8f", 0.242, 0.1629, 0.1317], ["P", "4e", 0, 0.3564, 0.25], ["N", "8f", 0.0316, 0.1441, 0.0217], ["N", "8f", 0.2184, 0.0994, 0.1137], ["H", "8f", 0.0974, 0.24, 0.0688], ["H", "8f", 0.1277, 0.201, 0.5098], ["H", "8f", 0.1478, 0.449, 0.9807], ["H", "8f", 0.1485, 0.1203, 0.4666], ["H", "8f", 0.1013, 0.4398, 0.6977], ["H", "8f", 0.1569, 0.1461, 0.722], ["H", "8f", 0.1605, 0.3183, 0.8126], ["H", "8f", 0.2266, 0.4939, 0.8426], ["F", "8f", 0.0332, 0.3557, 0.0349], ["F", "8f", 0.1094, 0.3029, 0.3557], ["F", "8f", 0.1091, 0.41, 0.3536]], "relaxed_in": "r²SCAN+rVV10", "before_relaxation": {"source": "a measured one from the Crystallography Open Database", "space_group": "C2/c", "cell": {"a": 11.357, "b": 21.499, "c": 7.03, "beta": 111.51}, "sites": [["Ag", "4a", 0, 0, 0], ["C", "8f", 0.0887, 0.0866, 0.0426], ["C", "8f", 0.1027, 0.1531, 0.5495], ["C", "8f", 0.1246, 0.1897, 0.0688], ["C", "8f", 0.1882, 0.4497, 0.8472], ["C", "8f", 0.2358, 0.1613, 0.1237], ["P", "4e", 0, 0.3576, 0.25], ["N", "8f", 0.0333, 0.1433, 0.0189], ["N", "8f", 0.2148, 0.0984, 0.1077], ["H", "8f", 0.1104, 0.2328, 0.0644], ["H", "8f", 0.1195, 0.1959, 0.5244], ["H", "8f", 0.1328, 0.441, 0.9211], ["H", "8f", 0.1381, 0.1255, 0.4749], ["H", "8f", 0.1392, 0.4503, 0.7015], ["H", "8f", 0.1412, 0.1443, 0.6946], ["H", "8f", 0.1848, 0.319, 0.8338], ["H", "8f", 0.2283, 0.4899, 0.889], ["F", "8f", 0.0308, 0.3553, 0.0493], ["F", "8f", 0.1017, 0.3047, 0.3467], ["F", "8f", 0.1023, 0.4082, 0.3485]]}}, "values": {"formation_energy_eV_per_atom": -0.598, "energy_above_hull_meV_per_atom": 200, "cohesive_energy_eV_per_atom": 4.43, "band_gap_eV": 2.66, "gap_is_direct": true, "least_direct_gap_eV": 2.66, "density_g_per_cm3": 2.02, "volume_Å3_per_atom": 9.64, "magnetic_order": "none", "covalent_groups_of_non_metals_per_formula_unit": {"C5H8N2": 2, "PF6": 1}, "dimensions_of_bonding": 0, "is_polar": false, "nearest_neighbours_Å": {"C–H": 1.08, "C–N": 1.35, "P–F": 1.61, "Ag–C": 2.07}, "neighbours": {"Ag": "2 C at 2.07 Å (180° apart)", "C1": "2 N at 1.35 Å (105° apart) and 1 Ag at 2.07 Å", "C2 and C4": "3 H at 1.09 Å and 1 N at 1.45 to 1.46 Å", "C3 and C5": "1 H at 1.08 Å, 1 C at 1.36 Å and 1 N at 1.38 Å (C–C–N 106 to 107°)", "P": "6 F (2 at 1.61 and 4 at 1.62 Å)", "N1 and N2": "3 C at 1.35 to 1.46 Å", "H1, H2, H3, H4, H5, H6, H7 and H8": "1 C at 1.08 to 1.09 Å", "F1, F2 and F3": "1 P at 1.61 to 1.62 Å"}, "shortest_distances_of_other_pairs_Å": {"Ag–Ag": 3.36}, "lowest_mixture_of_other_formulas": [{"formula": "NH4F", "space_group": "P-43m", "share_of_atoms": 0.553, "formation_energy_eV_per_atom": -0.962, "structure_is_from": "our own calculations"}, {"formula": "C", "share_of_atoms": 0.26}, {"formula": "PNH3F5", "space_group": "P2_1/c", "share_of_atoms": 0.132, "formation_energy_eV_per_atom": -1.989, "structure_is_from": "the Materials Project"}, {"formula": "AgP2", "space_group": "P2_1/c", "share_of_atoms": 0.02, "formation_energy_eV_per_atom": -0.041, "structure_is_from": "the Materials Project"}, {"formula": "Ag", "share_of_atoms": 0.02}, {"formula": "CH4", "space_group": "I-43m", "share_of_atoms": 0.016, "formation_energy_eV_per_atom": -0.258, "structure_is_from": "the Materials Project"}], "energy_above_that_mixture_meV_per_atom": 200}, "measured": ["Measured at 205 K: a = 11.357 Å, b = 21.499 Å, c = 7.030 Å and β = 111.51° (Kriechbaum et al., Organometallics, 2013; COD 4080651). The relaxed volume is 8.2% smaller. In the measured cell, the relaxed fractional coordinates put every atom but H within 0.12 Å of its measured place, and every H within 0.48 Å. A measured place of H is often rough, above all where it was found with X-rays, which hardly see H and put it too near the atom that it is bonded to. One P atom's 6 nearest F in the measured crystal lie at a mean of 1.57 Å, and in the relaxed one the same atoms lie at a mean of 1.62 Å. Either the calculation or the measurement may be at fault, since published coordinates are often much less sure than the cell."], "notes_on_the_results": {"notes": ["DFT reaches this structure both by itself and after a learned potential has taken the relaxation's first steps. No distortion of lower symmetry was looked for, except any that an order of spins or orbitals brings, so the crystal may be unstable against one.", "Its volume ends 8% smaller than in the measured structure from which it began. The calculation leaves out thermal and zero-point expansion.", "The strongest bonds, judged by their lengths, form separate AgC₁₀N₄H₁₆ and PF₆ groups, and the shortest contact between those is H–F at 2.31 Å. Between atoms other than H it is C–F at 3.08 Å.", "The NH₄F in the mixture lies 11 meV per atom below a measured form, which is in space group P6_3mc (COD 2107259).", "No moments survive from a start with parallel spins.", "The band gap is direct, at the zone-boundary point k = (0, 1, 0). Here k is in the reciprocal axes of the conventional cell."]}, "run_times": {"relaxation_and_ground_state": ["The learned potential PET-MAD, first guess at the structure, which DFT may not use (76 atoms): 52 s on 4 vCPUs (AMD EPYC).", "r²SCAN+rVV10 single point, 2 runs (76 atoms, 16 k-points, spin-polarised): 18 to 50 s each on 16 vCPUs.", "r²SCAN+rVV10 relaxation, 3 runs (76 atoms): from 39 s (9 k-points, 10 steps) to 56 s (63 k-points, 2 steps) on 16 vCPUs (Intel Xeon), summing to 2.2 min.", "r²SCAN+rVV10 single point with band energies, 3 runs (76 atoms, 16 k-points): from 17 s (bands at 9 k-points) to 39 s (bands at 56 k-points) on 16 vCPUs (Intel Xeon), summing to 87 s.", "Together these used 81 vCPU-minutes."]}}